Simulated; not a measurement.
{"formula": "Au2PdGa", "space_group": "Fmmm", "property": "relaxed structure and formation energy", "method": {"name": "r²SCAN", "program": "dft", "known_error": "On alloys and other crystals with few anions or none in our tests, it missed measured formation enthalpies by 0.05 eV per atom and volumes by 1.5% on average. Its competing phases and elements may have used any of our builds. Put on one zero, their energies agreed within 0.13 meV per atom in nine of ten, but about one magnetic run in fifty ended in another state."}, "notes": ["A learned potential took the relaxation's first steps, and DFT finished it. No distortion of lower symmetry was looked for, except any that an order of spins or orbitals brings, so the crystal may be unstable against one.", "The values with spin–orbit coupling rest on a further run, with no atom moved. All the others leave it out.", "The hull is built from a list of measured and predicted phases of these elements, in the same method. Most of those were relaxed by a learned potential and then loosely by DFT, which in a few left the potential's cell as it was.", "In our tests the cohesive energies of 22 transition metals missed by 0.4 eV per atom on average, and a compound carries its elements' errors in proportion.", "The states at the Fermi level are averaged over about 0.1 eV.", "A label such as Au1 counts that element's sites, in the structure's order.", "The formation energy is relative to fcc Au, fcc Pd (ferromagnetic in r²SCAN, unlike the real metal; the moments lower that metal by about 10 meV per Pd atom) and α-Ga.", "Our list of phases has no other structure of this formula, so none was compared."], "structure": {"cell": {"a": 7.817, "b": 7.928, "c": 8.414}, "sites": [["Au", "8f", 0.25, 0.25, 0.25], ["Au", "8g", 0.1874, 0, 0], ["Pd", "8h", 0, 0.3131, 0], ["Ga", "8i", 0, 0, 0.2592]], "relaxed_in": "r²SCAN", "before_relaxation": {"source": "a calculated one from the Alexandria database", "space_group": "Fmmm", "cell": {"a": 7.942, "b": 7.981, "c": 8.466}, "sites": [["Au", "8f", 0.25, 0.25, 0.25], ["Au", "8g", 0.1915, 0, 0], ["Pd", "8h", 0, 0.309, 0], ["Ga", "8i", 0, 0, 0.2589]]}}, "values": {"formation_energy_eV_per_atom": -0.283, "energy_above_hull_meV_per_atom": 48, "cohesive_energy_eV_per_atom": 3.73, "band_gap_eV": 0.0, "states_at_fermi_level_per_eV_per_atom": 0.31, "unenhanced_sommerfeld_coefficient_mJ_per_K2_per_mol_of_atoms": 0.73, "density_g_per_cm3": 14.52, "volume_Å3_per_atom": 16.3, "magnetic_order": "none", "formation_energy_with_spin_orbit_eV_per_atom": -0.288, "band_gap_with_spin_orbit_eV": 0.0, "states_at_fermi_level_with_spin_orbit_per_eV_per_atom": 0.33, "dimensions_of_bonding": 3, "is_polar": false, "nearest_neighbours_Å": {"Pd–Ga": 2.51, "Au–Ga": 2.63}, "neighbours": {"Au1": "4 Ga at 2.78 Å, 4 Pd at 2.91 Å and 4 Au at 2.93 Å [distorted cuboctahedron]", "Au2": "4 Ga (2 at 2.63 and 2 at 3.17 Å), 4 Pd (2 at 2.86 and 2 at 2.88 Å) and 5 Au at 2.93 Å", "Pd": "2 Ga at 2.51 Å (108° apart), 8 Au (2 at 2.86, 2 at 2.88 and 4 at 2.91 Å) and 1 Pd at 2.96 Å", "Ga": "2 Pd at 2.51 Å and 8 Au (2 at 2.63, 4 at 2.78 and 2 at 3.17 Å)"}, "shortest_distances_of_other_pairs_Å": {"Ga–Ga": 3.91}, "lowest_mixture_of_other_formulas": [{"formula": "PdAuGa", "space_group": "P-62m", "share_of_atoms": 0.75, "formation_energy_eV_per_atom": -0.442, "structure_is_from": "Alexandria"}, {"formula": "Au", "share_of_atoms": 0.25}], "energy_above_that_mixture_meV_per_atom": 48}, "notes_on_the_results": {"notes": ["The relaxed crystal is itself among the listed phases, one from Alexandria.", "No lower state came from starting with parallel spins."]}, "run_times": {"relaxation_and_ground_state": ["The learned potential PET-MAD, first guess at the structure, which DFT may not use (8 atoms): 15 s on 4 vCPUs (AMD EPYC).", "r²SCAN single point, 5 runs (8 atoms): from 6 s (245 k-points, light settings) to 14 s (245 k-points, spin-polarised, light settings) on 4 vCPUs (AMD EPYC), summing to 60 s.", "r²SCAN relaxation, 2 runs (8 atoms): 10 s (7×7×7 k-mesh, 6 steps) and 16 s (9×9×9 k-mesh, 7 steps) on 16 vCPUs (AMD EPYC).", "r²SCAN single point with band energies (8 atoms, 7×7×7 k-mesh, bands at 280 k-points): 11 s on 16 vCPUs (AMD EPYC).", "r²SCAN single point with density of states (8 atoms, 6×6×6 k-mesh, 12×12×12 k-mesh for the density of states): 11 s on 16 vCPUs (AMD EPYC).", "r²SCAN+SOC single point with density of states (8 atoms, 6×6×6 k-mesh, 12×12×12 k-mesh for the density of states): 35 s on 16 vCPUs (AMD EPYC).", "Together these used 27 vCPU-minutes."]}}